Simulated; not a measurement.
{"formula": "CsAgIn2Br8", "space_group": "P-3", "property": "band gap", "method": {"name": "HSE06, without phonons or spin–orbit coupling, but for the values that name the coupling", "program": "dft", "known_error": "In our tests on 80 compounds of Cu or Ag, HSE06 missed the measured gap by 0.35 eV on average, and was usually too narrow."}, "structure": {"cell": {"a": 6.893, "c": 9.795}, "sites": [["Cs", "1a", 0, 0, 0], ["Ag", "1b", 0, 0, 0.5], ["In", "2d", "1/3", "2/3", 0.2556], ["Br", "2d", "1/3", "2/3", -0.002], ["Br", "6g", 0.0223, 0.3418, 0.6714]], "relaxed_in": "r²SCAN+rVV10", "starting_structure": "a calculated one from the Alexandria database"}, "values": {"band_gap_eV": 3.19, "gap_type": "indirect, but nearly direct", "valence_top_at": "M", "conduction_bottom_at": "Γ", "least_direct_gap_eV": 3.21, "least_direct_gap_at": "Γ", "band_gap_with_spin_orbit_eV": 3.15}, "ground_state": {"method": "r²SCAN+rVV10", "program": "dft", "energy_above_hull_meV_per_atom": 30, "band_gap_eV": 2.36, "magnetic_order": "none"}, "notes_on_the_results": {"notes": ["The gap with spin–orbit coupling is HSE06's, less the 0.04 eV that the coupling takes from the gap in r²SCAN on this structure."]}, "run_times": {"this_property": ["HSE06 single point (12 atoms, 24 k-points): 7 s on 16 vCPUs (AMD EPYC).", "r²SCAN single point, 2 runs (12 atoms): 12 s (24 k-points) and 28 s (150 k-points) on 4 vCPUs (Intel Xeon).", "r²SCAN single point with band energies, 2 runs (12 atoms, 24 k-points): 14 s (bands at 10 k-points) and 23 s (bands at 31 k-points) on 4 vCPUs (Intel Xeon).", "r²SCAN+SOC single point with band energies (12 atoms, 24 k-points, with a search for the band edges over many further k-points): 20 s on 16 vCPUs (Intel Xeon).", "Together these used 12 vCPU-minutes.", "Of these, the runs added for a study of the band edges with spin–orbit coupling (methods run: r²SCAN, r²SCAN+SOC) used 10 vCPU-minutes.", "A calculation may also rest on runs that weren't added for it."]}}